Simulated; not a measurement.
{"formula": "CeRu2Si2", "space_group": "I4/mmm", "property": "magnetic moments under pressure", "method": {"name": "r²SCAN, from cells of slightly less and more volume with the shape and atoms relaxed, at 0 K", "program": "dft", "known_error": "In our tests of r²SCAN on three strongly magnetic metals, the net moment's fall with pressure was within 12% of the measured one in two of them, but three times too small in YFe₂, and in 29 crystals whose d ln m/d ln V was 1 or more, another meta-GGA found no magnetic order in half, and typically differed by a factor of two in the rest."}, "notes": ["The remaining notes are on the crystal's structure and ground state.", "r²SCAN leaves the 4f electron of trivalent Ce at the Fermi level, which can make an insulator a metal. A partly filled 4f shell has several states in r²SCAN, and a calculation can end in one that is up to 0.1 eV per atom above the lowest.", "r²SCAN can give a metal moments that are too large, or that the real one lacks, and can choose the wrong order."], "caution": "Some of these results are doubtful; see the notes after them.", "structure": {"cell": {"a": 4.201, "c": 9.72}, "sites": [["Ce", "2a", 0, 0, 0], ["Ru", "4d", 0, 0.5, 0.25], ["Si", "4e", 0, 0, 0.3644]], "relaxed_in": "r²SCAN", "starting_structure": "a measured one from the Crystallography Open Database"}, "values": {"log_moment_slope_with_log_volume": 0.95, "hydrostatic_bulk_modulus_GPa": 135}, "ground_state": {"method": "r²SCAN", "program": "dft", "energy_above_hull_meV_per_atom": 0, "magnetic_order": "ferromagnetic"}, "notes_on_the_results": {"notes": ["With 2% less and more volume (steps of 0.02 in ln V), and the shape and atoms relaxed, in the same magnetic order, the pressure changes by +2.87 and −2.52 GPa, which is a bulk modulus of 135 GPa. Each 1% of volume changes a by 0.25% and c by 0.50%.", "The integral of the spin density's size, which is 0.23 μB per atom, changes by −2.06% when squeezed and by +1.74% when stretched, so d ln m/d ln V is 0.95. The net moment changes by −0.010 and +0.006 μB per formula unit.", "Its elastic constants didn't settle whether the structure is mechanically stable, and these results are for it with its symmetry kept."]}, "run_times": {"this_property": ["r²SCAN relaxation in a fixed cell, 8 runs (5 atoms, 1,125 k-points, spin-polarised): from 32 s (2 steps) to 1.9 min (3 steps) on 16 vCPUs (AMD EPYC), summing to 7.0 min."]}}